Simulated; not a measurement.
{"material": "amorphous Hf₀.₆Mg₀.₄O₁.₆ on 4H-SiC", "family": "amorphous insulators on GaN and silicon carbide", "design": {"channel": "4H-SiC", "host": "Hf", "guest": "Mg", "share": 0.4, "nitrogen": 0}, "what": "one periodic stack of amorphous Hf₀.₆Mg₀.₄O₁.₆ and 4H-SiC(0001), with two interfaces", "formula": "Hf24Mg16C120H24O76Si120", "method": "Quenched from the melt with the learned potential PET-MAD, and partly relaxed in r²SCAN with the channel's inner planes held. The barriers use this stack's line-up, HSE06 edges for the channel, and dielectric-dependent PBE0 edges for the vibrating glass. The channel is two mirrored halves, whose backs are capped with hydrogen and face each other across a gap.", "check_against_measurements": {"summary": "Barriers for holes were compared with 18 photoemission values from three groups, mostly of simple oxides on GaN. A change of insulator within one group's values was 0.63 eV off, against 1.03 eV for predicting no change, but among the metal oxides alone it was hardly better than predicting no change. Barriers for electrons failed the same check (1.6 eV off, no better than no change), and oxynitrides, the interface's own dipole and the other properties are unchecked.", "properties": {"barrier for holes": {"bar": "missed, with an error in a change of 0.63 eV, where 0.5 was allowed and predicting no change gives 1.03", "least_change_taken_as_resolved": "0.65 eV"}}, "failed": {"barrier for electrons": "an error in a change of 1.63 eV, against a bar of 0.50 and 1.60 for predicting no change"}}, "known_limit": "Against 12 measured cases on GaN and SiC, ten of this method's conduction edges were within about 0.8 eV, as often high as low. MgO's was about 3 eV too low, and that of an oxide of Al and Ti 1.5 eV too high. So a change in the barrier for electrons between insulators was no better than predicting none.", "caveats": ["By our own rule, a cell is partly crystallised if its cations' strongest Bragg peak is over half a perfect crystal's. Glassy ones have 0.15 to 0.4 of it, and some lie between.", "The hybrid's gaps of these glasses can miss those of real films by about 2 eV either way. Silica's is 9.9 eV against a measured 8.9 (Afanas'ev and Stesmans, 2000), and MgO's barriers on GaN are 2.3 eV for holes and 0.1 for electrons, against a measured 1.2 and 2.8 (Supardan and colleagues, 2019)."], "against_photoemission": "This very pair wasn't compared. In the check's HfO₂ on 4H-SiC, the insulator's conduction edge over the channel's valence edge is 0.23 eV above one group's measured value, and the barrier for holes is 0.57 eV above one group's measured value. This design may miss by another amount.", "quench_ps": 13.8, "partly_crystallised": false, "strongest_bragg_peak_of_the_cations": 0.245, "barriers_ev": {"electrons": 0.83, "holes": 2.274}, "r2scan_gap_at_one_k_point_ev": 2.94, "largest_force_left_ev_angstrom": 0.06, "structure_from_learned_potential": {"lattice_angstrom": [[9.228, 5.328, 0.0], [-9.228, 5.328, 0.0], [0.0, 0.0, 43.39]], "sites_fractional": [["Si", 1.0, 0.5021, 0.6303], ["Si", 0.1681, 0.8351, 0.633], ["Si", 0.0054, 0.0085, 0.632], ["Si", 0.1678, 0.3396, 0.6304], ["Si", 0.3392, 0.6756, 0.6323], ["Si", 0.3323, 0.1747, 0.6335], ["Si", 0.5045, 0.506, 0.6327], ["Si", 0.6698, 0.8377, 0.6321], ["Si", 0.5027, 0.0041, 0.6324], ["Si", 0.6686, 0.3384, 0.6302], ["Si", 0.8368, 0.6731, 0.6316], ["Si", 0.8358, 0.1694, 0.6306], ["C", 0.1701, 0.6702, 0.6173], ["C", 0.335, 0.0052, 0.6193], ["C", 0.1685, 0.172, 0.6167], ["C", 0.3382, 0.5073, 0.6181], ["C", 0.5045, 0.8394, 0.6175], ["C", 0.5008, 0.3376, 0.6177], ["C", 0.6694, 0.6714, 0.6175], ["C", 0.836, 0.0024, 0.6173], ["C", 0.6679, 0.1702, 0.6171], ["C", 0.8341, 0.5053, 0.6166], ["C", 0.0034, 0.8391, 0.6179], ["C", 0.9999, 0.3359, 0.6162], ["Si", 0.1676, 0.6675, 0.5738], ["Si", 0.3335, 0.001, 0.5745], ["Si", 0.167, 0.1673, 0.5735], ["Si", 0.3345, 0.5016, 0.574], ["Si", 0.5006, 0.8342, 0.5737], ["Si", 0.4996, 0.3339, 0.5738], ["Si", 0.667, 0.6674, 0.5737], ["Si", 0.8338, 0.0, 0.5736], ["Si", 0.6665, 0.167, 0.5735], ["Si", 0.8333, 0.5011, 0.5733], ["Si", 0.0007, 0.8343, 0.5739], ["Si", 0.9998, 0.3335, 0.5731], ["C", 0.1667, 0.5, 0.5592], ["C", 0.3333, 0.8333, 0.5592], ["C", 0.1667, 1.0, 0.5592], ["C", 0.3333, 0.3333, 0.5592], ["C", 0.5, 0.6667, 0.5592], ["C", 0.5, 0.1667, 0.5592], ["C", 0.6667, 0.5, 0.5592], ["C", 0.8333, 0.8333, 0.5592], ["C", 0.6667, 1.0, 0.5592], ["C", 0.8333, 0.3333, 0.5592], ["C", 0.0, 0.6667, 0.5592], ["C", 0.0, 0.1667, 0.5592], ["Si", 0.1667, 0.5, 0.5155], ["Si", 0.3333, 0.8333, 0.5155], ["Si", 0.1667, 1.0, 0.5155], ["Si", 0.3333, 0.3333, 0.5155], ["Si", 0.5, 0.6667, 0.5155], ["Si", 0.5, 0.1667, 0.5155], ["Si", 0.6667, 0.5, 0.5155], ["Si", 0.8333, 0.8333, 0.5155], ["Si", 0.6667, 1.0, 0.5155], ["Si", 0.8333, 0.3333, 0.5155], ["Si", 0.0, 0.6667, 0.5155], ["Si", 0.0, 0.1667, 0.5155], ["C", 0.1667, 0.6667, 0.501], ["C", 0.3333, 0.0, 0.501], ["C", 0.1667, 0.1667, 0.501], ["C", 0.3333, 0.5, 0.501], ["C", 0.5, 0.8333, 0.501], ["C", 0.5, 0.3333, 0.501], ["C", 0.6667, 0.6667, 0.501], ["C", 0.8333, 0.0, 0.501], ["C", 0.6667, 0.1667, 0.501], ["C", 0.8333, 0.5, 0.501], ["C", 0.0, 0.8333, 0.501], ["C", 0.0, 0.3333, 0.501], ["Si", 0.1667, 0.6667, 0.4575], ["Si", 0.3333, 0.0, 0.4575], ["Si", 0.1667, 0.1667, 0.4575], ["Si", 0.3333, 0.5, 0.4575], ["Si", 0.5, 0.8333, 0.4575], ["Si", 0.5, 0.3333, 0.4575], ["Si", 0.6667, 0.6667, 0.4575], ["Si", 0.8333, 0.0, 0.4575], ["Si", 0.6667, 0.1667, 0.4575], ["Si", 0.8333, 0.5, 0.4575], ["Si", 0.0, 0.8333, 0.4575], ["Si", 0.0, 0.3333, 0.4575], ["C", 1.0, 0.5, 0.4431], ["C", 0.1667, 0.8333, 0.4431], ["C", 0.0, 0.0, 0.4431], ["C", 0.1667, 0.3333, 0.4431], ["C", 0.3333, 0.6667, 0.4431], ["C", 0.3333, 0.1667, 0.4431], ["C", 0.5, 0.5, 0.4431], ["C", 0.6667, 0.8333, 0.4431], ["C", 0.5, 1.0, 0.4431], ["C", 0.6667, 0.3333, 0.4431], ["C", 0.8333, 0.6667, 0.4431], ["C", 0.8333, 0.1667, 0.4431], ["Si", 1.0, 0.5, 0.3995], ["Si", 0.1667, 0.8333, 0.3995], ["Si", 0.0, 0.0, 0.3995], ["Si", 0.1667, 0.3333, 0.3995], ["Si", 0.3333, 0.6667, 0.3995], ["Si", 0.3333, 0.1667, 0.3995], ["Si", 0.5, 0.5, 0.3995], ["Si", 0.6667, 0.8333, 0.3995], ["Si", 0.5, 1.0, 0.3995], ["Si", 0.6667, 0.3333, 0.3995], ["Si", 0.8333, 0.6667, 0.3995], ["Si", 0.8333, 0.1667, 0.3995], ["C", 0.1667, 0.6667, 0.3849], ["C", 0.3333, 0.0, 0.3849], ["C", 0.1667, 0.1667, 0.3849], ["C", 0.3333, 0.5, 0.3849], ["C", 0.5, 0.8333, 0.3849], ["C", 0.5, 0.3333, 0.3849], ["C", 0.6667, 0.6667, 0.3849], ["C", 0.8333, 0.0, 0.3849], ["C", 0.6667, 0.1667, 0.3849], ["C", 0.8333, 0.5, 0.3849], ["C", 0.0, 0.8333, 0.3849], ["C", 0.0, 0.3333, 0.3849], ["H", 0.1667, 0.6667, 0.3603], ["H", 0.3333, 0.0, 0.3603], ["H", 0.1667, 0.1667, 0.3603], ["H", 0.3333, 0.5, 0.3603], ["H", 0.5, 0.8333, 0.3603], ["H", 0.5, 0.3333, 0.3603], ["H", 0.6667, 0.6667, 0.3603], ["H", 0.8333, 0.0, 0.3603], ["H", 0.6667, 0.1667, 0.3603], ["H", 0.8333, 0.5, 0.3603], ["H", 0.0, 0.8333, 0.3603], ["H", 0.0, 0.3333, 0.3603], ["Si", 0.9981, 0.4994, 0.9994], ["Si", 0.1636, 0.833, 0.0], ["Si", 0.9958, 0.0042, 0.9998], ["Si", 0.1609, 0.3307, 0.0014], ["Si", 0.3283, 0.6642, 0.9997], ["Si", 0.3304, 0.1646, 0.0005], ["Si", 0.494, 0.4966, 0.9992], ["Si", 0.6601, 0.8321, 0.9992], ["Si", 0.4941, 0.9974, 0.9987], ["Si", 0.6627, 0.3366, 0.9987], ["Si", 0.8306, 0.668, 0.9992], ["Si", 0.8283, 0.1655, 0.0006], ["C", 0.164, 0.6664, 0.0144], ["C", 0.3306, 0.9985, 0.0144], ["C", 0.1645, 0.166, 0.0148], ["C", 0.3297, 0.4989, 0.0142], ["C", 0.495, 0.8322, 0.0137], ["C", 0.4965, 0.3328, 0.0143], ["C", 0.6621, 0.6652, 0.0133], ["C", 0.8272, 0.9982, 0.0146], ["C", 0.6607, 0.1666, 0.0131], ["C", 0.831, 0.5011, 0.0135], ["C", 0.9968, 0.8351, 0.0135], ["C", 0.9953, 0.3321, 0.0149], ["Si", 0.1664, 0.6667, 0.0579], ["Si", 0.3331, 0.9996, 0.058], ["Si", 0.1663, 0.1664, 0.0582], ["Si", 0.333, 0.5, 0.058], ["Si", 0.4992, 0.8334, 0.0577], ["Si", 0.4996, 0.3334, 0.0579], ["Si", 0.666, 0.6664, 0.0575], ["Si", 0.8321, 0.9994, 0.058], ["Si", 0.6653, 0.1666, 0.0575], ["Si", 0.8329, 0.5002, 0.0576], ["Si", 0.9993, 0.8335, 0.0577], ["Si", 0.9991, 0.3332, 0.0582], ["C", 0.1667, 0.5, 0.0724], ["C", 0.3333, 0.8333, 0.0724], ["C", 0.1667, 1.0, 0.0724], ["C", 0.3333, 0.3333, 0.0724], ["C", 0.5, 0.6667, 0.0724], ["C", 0.5, 0.1667, 0.0724], ["C", 0.6667, 0.5, 0.0724], ["C", 0.8333, 0.8333, 0.0724], ["C", 0.6667, 1.0, 0.0724], ["C", 0.8333, 0.3333, 0.0724], ["C", 0.0, 0.6667, 0.0724], ["C", 0.0, 0.1667, 0.0724], ["Si", 0.1667, 0.5, 0.1161], ["Si", 0.3333, 0.8333, 0.1161], ["Si", 0.1667, 1.0, 0.1161], ["Si", 0.3333, 0.3333, 0.1161], ["Si", 0.5, 0.6667, 0.1161], ["Si", 0.5, 0.1667, 0.1161], ["Si", 0.6667, 0.5, 0.1161], ["Si", 0.8333, 0.8333, 0.1161], ["Si", 0.6667, 1.0, 0.1161], ["Si", 0.8333, 0.3333, 0.1161], ["Si", 0.0, 0.6667, 0.1161], ["Si", 0.0, 0.1667, 0.1161], ["C", 0.1667, 0.6667, 0.1306], ["C", 0.3333, 0.0, 0.1306], ["C", 0.1667, 0.1667, 0.1306], ["C", 0.3333, 0.5, 0.1306], ["C", 0.5, 0.8333, 0.1306], ["C", 0.5, 0.3333, 0.1306], ["C", 0.6667, 0.6667, 0.1306], ["C", 0.8333, 0.0, 0.1306], ["C", 0.6667, 0.1667, 0.1306], ["C", 0.8333, 0.5, 0.1306], ["C", 0.0, 0.8333, 0.1306], ["C", 0.0, 0.3333, 0.1306], ["Si", 0.1667, 0.6667, 0.1741], ["Si", 0.3333, 0.0, 0.1741], ["Si", 0.1667, 0.1667, 0.1741], ["Si", 0.3333, 0.5, 0.1741], ["Si", 0.5, 0.8333, 0.1741], ["Si", 0.5, 0.3333, 0.1741], ["Si", 0.6667, 0.6667, 0.1741], ["Si", 0.8333, 0.0, 0.1741], ["Si", 0.6667, 0.1667, 0.1741], ["Si", 0.8333, 0.5, 0.1741], ["Si", 0.0, 0.8333, 0.1741], ["Si", 0.0, 0.3333, 0.1741], ["C", 1.0, 0.5, 0.1885], ["C", 0.1667, 0.8333, 0.1885], ["C", 0.0, 0.0, 0.1885], ["C", 0.1667, 0.3333, 0.1885], ["C", 0.3333, 0.6667, 0.1885], ["C", 0.3333, 0.1667, 0.1885], ["C", 0.5, 0.5, 0.1885], ["C", 0.6667, 0.8333, 0.1885], ["C", 0.5, 1.0, 0.1885], ["C", 0.6667, 0.3333, 0.1885], ["C", 0.8333, 0.6667, 0.1885], ["C", 0.8333, 0.1667, 0.1885], ["Si", 1.0, 0.5, 0.2321], ["Si", 0.1667, 0.8333, 0.2321], ["Si", 0.0, 0.0, 0.2321], ["Si", 0.1667, 0.3333, 0.2321], ["Si", 0.3333, 0.6667, 0.2321], ["Si", 0.3333, 0.1667, 0.2321], ["Si", 0.5, 0.5, 0.2321], ["Si", 0.6667, 0.8333, 0.2321], ["Si", 0.5, 1.0, 0.2321], ["Si", 0.6667, 0.3333, 0.2321], ["Si", 0.8333, 0.6667, 0.2321], ["Si", 0.8333, 0.1667, 0.2321], ["C", 0.1667, 0.6667, 0.2466], ["C", 0.3333, 0.0, 0.2466], ["C", 0.1667, 0.1667, 0.2466], ["C", 0.3333, 0.5, 0.2466], ["C", 0.5, 0.8333, 0.2466], ["C", 0.5, 0.3333, 0.2466], ["C", 0.6667, 0.6667, 0.2466], ["C", 0.8333, 0.0, 0.2466], ["C", 0.6667, 0.1667, 0.2466], ["C", 0.8333, 0.5, 0.2466], ["C", 0.0, 0.8333, 0.2466], ["C", 0.0, 0.3333, 0.2466], ["H", 0.1667, 0.6667, 0.2713], ["H", 0.3333, 0.0, 0.2713], ["H", 0.1667, 0.1667, 0.2713], ["H", 0.3333, 0.5, 0.2713], ["H", 0.5, 0.8333, 0.2713], ["H", 0.5, 0.3333, 0.2713], ["H", 0.6667, 0.6667, 0.2713], ["H", 0.8333, 0.0, 0.2713], ["H", 0.6667, 0.1667, 0.2713], ["H", 0.8333, 0.5, 0.2713], ["H", 0.0, 0.8333, 0.2713], ["H", 0.0, 0.3333, 0.2713], ["Hf", 0.4641, 0.8452, 0.7074], ["Mg", 0.5441, 0.4503, 0.8138], ["Mg", 0.8323, 0.8557, 0.9382], ["O", 0.3888, 0.7071, 0.79], ["Hf", 0.475, 0.9095, 0.8117], ["O", 0.1541, 0.4298, 0.7833], ["Mg", 0.8089, 0.1411, 0.7578], ["Hf", 0.6977, 0.2611, 0.8141], ["Hf", 0.3548, 0.5555, 0.7561], ["O", 0.5662, 0.2318, 0.7259], ["O", 0.9863, 0.0192, 0.9625], ["O", 0.9426, 0.0219, 0.9063], ["O", 0.8271, 0.157, 0.6683], ["O", 0.6219, 0.9056, 0.8419], ["O", 0.688, 0.359, 0.8542], ["O", 0.2557, 0.1308, 0.9041], ["Mg", 0.0228, 0.8605, 0.694], ["O", 0.1816, 0.4176, 0.7269], ["O", 0.0226, 0.5526, 0.8459], ["O", 0.1673, 0.348, 0.9089], ["O", 0.7168, 0.7009, 0.9086], ["O", 0.0117, 0.0188, 0.6704], ["O", 0.3271, 0.1967, 0.6707], ["O", 0.8517, 0.8432, 0.7219], ["Mg", 0.185, 0.9579, 0.8139], ["O", 0.746, 0.5315, 0.796], ["Hf", 0.842, 0.7248, 0.8167], ["O", 0.206, 0.1204, 0.7834], ["Mg", 0.3274, 0.4411, 0.8775], ["O", 0.6715, 0.0617, 0.7929], ["O", 0.0652, 0.126, 0.8401], ["O", 0.6747, 0.0138, 0.7216], ["O", 0.1545, 0.3257, 0.9635], ["Mg", 0.8492, 0.5131, 0.6942], ["Hf", 0.3815, 0.1332, 0.753], ["O", 0.1654, 0.8359, 0.9621], ["Hf", 0.4797, 0.8041, 0.9292], ["O", 0.813, 0.5019, 0.909], ["Mg", 0.5046, 0.3407, 0.6954], ["O", 0.3019, 0.775, 0.8409], ["O", 0.522, 0.0943, 0.8392], ["Hf", 0.0617, 0.987, 0.8747], ["O", 0.8428, 0.2437, 0.9063], ["Hf", 0.9891, 0.981, 0.7611], ["O", 0.3482, 0.7006, 0.6704], ["O", 0.0809, 0.5774, 0.9027], ["O", 0.538, 0.2579, 0.7855], ["Hf", 0.2045, 0.2874, 0.809], ["O", 0.6505, 0.8293, 0.9611], ["O", 0.8588, 0.3367, 0.7191], ["Hf", 0.1862, 0.5824, 0.8175], ["Hf", 0.1577, 0.7506, 0.8745], ["Hf", 0.0247, 0.4602, 0.7493], ["O", 0.4765, 0.3906, 0.901], ["Hf", 0.2991, 0.9947, 0.9304], ["O", 0.0865, 0.847, 0.9065], ["Hf", 0.1767, 0.8025, 0.752], ["O", 0.3477, 0.2795, 0.7281], ["O", 0.9926, 0.5029, 0.6673], ["O", 0.8256, 0.1667, 0.9627], ["O", 0.2742, 0.6896, 0.7307], ["O", 0.4377, 0.6496, 0.8959], ["Hf", 0.8817, 0.4123, 0.8786], ["O", 0.3804, 0.954, 0.7297], ["Hf", 0.9824, 0.1908, 0.9305], ["Hf", 0.1726, 0.24, 0.7035], ["O", 0.5163, 0.0054, 0.6709], ["Mg", 0.1678, 0.5088, 0.9357], ["O", 0.0917, 0.6259, 0.7807], ["Mg", 0.8395, 0.0048, 0.6949], ["O", 0.6872, 0.5135, 0.7203], ["O", 0.5229, 0.5144, 0.6706], ["O", 0.6597, 0.3447, 0.9606], ["Mg", 0.6733, 0.1876, 0.9386], ["O", 0.3294, 0.6595, 0.9613], ["O", 0.986, 0.1251, 0.727], ["O", 0.0248, 0.8014, 0.8455], ["O", 0.6359, 0.6298, 0.8388], ["O", 0.6718, 0.3386, 0.6687], ["O", 0.0106, 0.5064, 0.962], ["O", 0.8482, 0.8862, 0.8535], ["O", 0.5207, 0.6925, 0.7265], ["Mg", 0.6968, 0.4108, 0.7572], ["O", 0.967, 0.1438, 0.7862], ["Mg", 0.3127, 0.3054, 0.9357], ["O", 0.0155, 0.632, 0.7238], ["Hf", 0.8436, 0.0409, 0.8245], ["O", 0.158, 0.8212, 0.6705], ["O", 0.3253, 0.9455, 0.7862], ["Hf", 0.6853, 0.1838, 0.6971], ["O", 0.8312, 0.6733, 0.9607], ["O", 0.3287, 0.1569, 0.9625], ["O", 0.4873, 0.9922, 0.9596], ["O", 0.1636, 0.3437, 0.6674], ["O", 0.0247, 0.8284, 0.7833], ["Hf", 0.6479, 0.5068, 0.929], ["Hf", 0.6375, 0.7598, 0.8726], ["O", 0.8426, 0.3402, 0.7763], ["Mg", 0.9926, 0.6551, 0.9365], ["O", 0.6718, 0.8352, 0.6707], ["Hf", 0.4377, 0.2054, 0.8704], ["O", 0.5192, 0.1332, 0.9051], ["O", 0.3995, 0.4382, 0.784], ["O", 0.3756, 0.3136, 0.8402], ["O", 0.8138, 0.8722, 0.7924], ["O", 0.6449, 0.9291, 0.9024], ["O", 0.2246, 0.4452, 0.8404], ["O", 0.1448, 0.9657, 0.7321], ["O", 0.8252, 0.2117, 0.844], ["Hf", 0.6753, 0.676, 0.702], ["O", 0.3316, 0.8438, 0.9073], ["Mg", 0.6434, 0.0741, 0.875], ["Mg", 0.1578, 0.6448, 0.6893], ["O", 0.4874, 0.482, 0.9611], ["O", 0.2593, 0.0155, 0.8559], ["O", 0.8401, 0.6791, 0.6702]]}, "structure_after_r2scan": {"lattice_angstrom": [[9.228, 5.328, 0.0], [-9.228, 5.328, 0.0], [0.0, 0.0, 43.39]], "sites_fractional": [["Si", 0.0006, 0.4999, 0.6303], ["Si", 0.1685, 0.8327, 0.633], ["Si", 0.0061, 0.0063, 0.632], ["Si", 0.1682, 0.3371, 0.6305], ["Si", 0.3392, 0.6728, 0.6321], ["Si", 0.3326, 0.1722, 0.6334], ["Si", 0.5048, 0.5032, 0.6327], ["Si", 0.6695, 0.8349, 0.6322], ["Si", 0.5028, 0.0014, 0.6324], ["Si", 0.6688, 0.3356, 0.6303], ["Si", 0.8372, 0.6705, 0.6316], ["Si", 0.8367, 0.1676, 0.6309], ["C", 0.1703, 0.6682, 0.6172], ["C", 0.3353, 0.003, 0.6194], ["C", 0.1688, 0.1701, 0.6167], ["C", 0.3383, 0.5048, 0.6182], ["C", 0.5046, 0.837, 0.6175], ["C", 0.5014, 0.3354, 0.6177], ["C", 0.6697, 0.6693, 0.6176], ["C", 0.8362, 0.0004, 0.6176], ["C", 0.6685, 0.168, 0.6173], ["C", 0.8344, 0.503, 0.6168], ["C", 0.0037, 0.8371, 0.6179], ["C", 0.0007, 0.3341, 0.6163], ["Si", 0.1676, 0.667, 0.5738], ["Si", 0.3335, 0.0006, 0.5746], ["Si", 0.1669, 0.1668, 0.5736], ["Si", 0.3345, 0.5011, 0.574], ["Si", 0.5008, 0.8339, 0.5738], ["Si", 0.4997, 0.3335, 0.5739], ["Si", 0.6671, 0.667, 0.5738], ["Si", 0.8339, 0.9997, 0.5738], ["Si", 0.6666, 0.1665, 0.5736], ["Si", 0.8332, 0.5007, 0.5734], ["Si", 0.0007, 0.8341, 0.574], ["Si", 0.9999, 0.3331, 0.5732], ["C", 0.1667, 0.5, 0.5592], ["C", 0.3333, 0.8333, 0.5592], ["C", 0.1667, 1.0, 0.5592], ["C", 0.3333, 0.3333, 0.5592], ["C", 0.5, 0.6667, 0.5592], ["C", 0.5, 0.1667, 0.5592], ["C", 0.6667, 0.5, 0.5592], ["C", 0.8333, 0.8333, 0.5592], ["C", 0.6667, 1.0, 0.5592], ["C", 0.8333, 0.3333, 0.5592], ["C", 0.0, 0.6667, 0.5592], ["C", 0.0, 0.1667, 0.5592], ["Si", 0.1667, 0.5, 0.5155], ["Si", 0.3333, 0.8333, 0.5155], ["Si", 0.1667, 1.0, 0.5155], ["Si", 0.3333, 0.3333, 0.5155], ["Si", 0.5, 0.6667, 0.5155], ["Si", 0.5, 0.1667, 0.5155], ["Si", 0.6667, 0.5, 0.5155], ["Si", 0.8333, 0.8333, 0.5155], ["Si", 0.6667, 1.0, 0.5155], ["Si", 0.8333, 0.3333, 0.5155], ["Si", 0.0, 0.6667, 0.5155], ["Si", 0.0, 0.1667, 0.5155], ["C", 0.1667, 0.6667, 0.501], ["C", 0.3333, 0.0, 0.501], ["C", 0.1667, 0.1667, 0.501], ["C", 0.3333, 0.5, 0.501], ["C", 0.5, 0.8333, 0.501], ["C", 0.5, 0.3333, 0.501], ["C", 0.6667, 0.6667, 0.501], ["C", 0.8333, 0.0, 0.501], ["C", 0.6667, 0.1667, 0.501], ["C", 0.8333, 0.5, 0.501], ["C", 0.0, 0.8333, 0.501], ["C", 0.0, 0.3333, 0.501], ["Si", 0.1667, 0.6667, 0.4575], ["Si", 0.3333, 0.0, 0.4575], ["Si", 0.1667, 0.1667, 0.4575], ["Si", 0.3333, 0.5, 0.4575], ["Si", 0.5, 0.8333, 0.4575], ["Si", 0.5, 0.3333, 0.4575], ["Si", 0.6667, 0.6667, 0.4575], ["Si", 0.8333, 0.0, 0.4575], ["Si", 0.6667, 0.1667, 0.4575], ["Si", 0.8333, 0.5, 0.4575], ["Si", 0.0, 0.8333, 0.4575], ["Si", 0.0, 0.3333, 0.4575], ["C", 1.0, 0.5, 0.4431], ["C", 0.1667, 0.8333, 0.4431], ["C", 0.0, 0.0, 0.4431], ["C", 0.1667, 0.3333, 0.4431], ["C", 0.3333, 0.6667, 0.4431], ["C", 0.3333, 0.1667, 0.4431], ["C", 0.5, 0.5, 0.4431], ["C", 0.6667, 0.8333, 0.4431], ["C", 0.5, 1.0, 0.4431], ["C", 0.6667, 0.3333, 0.4431], ["C", 0.8333, 0.6667, 0.4431], ["C", 0.8333, 0.1667, 0.4431], ["Si", 1.0, 0.5, 0.3995], ["Si", 0.1667, 0.8333, 0.3995], ["Si", 0.0, 0.0, 0.3995], ["Si", 0.1667, 0.3333, 0.3995], ["Si", 0.3333, 0.6667, 0.3995], ["Si", 0.3333, 0.1667, 0.3995], ["Si", 0.5, 0.5, 0.3995], ["Si", 0.6667, 0.8333, 0.3995], ["Si", 0.5, 1.0, 0.3995], ["Si", 0.6667, 0.3333, 0.3995], ["Si", 0.8333, 0.6667, 0.3995], ["Si", 0.8333, 0.1667, 0.3995], ["C", 0.1667, 0.6667, 0.3849], ["C", 0.3333, 0.0, 0.3849], ["C", 0.1667, 0.1667, 0.3849], ["C", 0.3333, 0.5, 0.3849], ["C", 0.5, 0.8333, 0.3849], ["C", 0.5, 0.3333, 0.3849], ["C", 0.6667, 0.6667, 0.3849], ["C", 0.8333, 0.0, 0.3849], ["C", 0.6667, 0.1667, 0.3849], ["C", 0.8333, 0.5, 0.3849], ["C", 0.0, 0.8333, 0.3849], ["C", 0.0, 0.3333, 0.3849], ["H", 0.1667, 0.6667, 0.3603], ["H", 0.3333, 0.0, 0.3603], ["H", 0.1667, 0.1667, 0.3603], ["H", 0.3333, 0.5, 0.3603], ["H", 0.5, 0.8333, 0.3603], ["H", 0.5, 0.3333, 0.3603], ["H", 0.6667, 0.6667, 0.3603], ["H", 0.8333, 0.0, 0.3603], ["H", 0.6667, 0.1667, 0.3603], ["H", 0.8333, 0.5, 0.3603], ["H", 0.0, 0.8333, 0.3603], ["H", 0.0, 0.3333, 0.3603], ["Si", 0.999, 0.4974, 0.9996], ["Si", 0.1643, 0.8309, 0.0002], ["Si", 0.9962, 0.0017, 1.0], ["Si", 0.1617, 0.3285, 0.0013], ["Si", 0.3291, 0.6619, 0.9997], ["Si", 0.3308, 0.1619, 0.0004], ["Si", 0.495, 0.4943, 0.9991], ["Si", 0.661, 0.8297, 0.9993], ["Si", 0.4949, 0.995, 0.9988], ["Si", 0.6634, 0.3339, 0.9989], ["Si", 0.8313, 0.6652, 0.9993], ["Si", 0.8298, 0.1637, 0.0006], ["C", 0.1648, 0.6647, 0.0145], ["C", 0.3314, 0.9966, 0.0144], ["C", 0.1652, 0.164, 0.0148], ["C", 0.3304, 0.4968, 0.0141], ["C", 0.4958, 0.8302, 0.0138], ["C", 0.4969, 0.3304, 0.0143], ["C", 0.663, 0.6633, 0.0133], ["C", 0.8278, 0.9964, 0.0147], ["C", 0.6619, 0.1646, 0.0131], ["C", 0.8316, 0.4987, 0.0136], ["C", 0.9974, 0.833, 0.0136], ["C", 0.9963, 0.3304, 0.0149], ["Si", 0.1665, 0.6663, 0.0579], ["Si", 0.3333, 0.9993, 0.0579], ["Si", 0.1664, 0.166, 0.0581], ["Si", 0.3331, 0.4995, 0.0578], ["Si", 0.4992, 0.8329, 0.0577], ["Si", 0.4996, 0.3329, 0.0578], ["Si", 0.666, 0.6659, 0.0574], ["Si", 0.8321, 0.9991, 0.058], ["Si", 0.6654, 0.1662, 0.0574], ["Si", 0.833, 0.4998, 0.0575], ["Si", 0.9993, 0.8332, 0.0576], ["Si", 0.9993, 0.3329, 0.0581], ["C", 0.1667, 0.5, 0.0724], ["C", 0.3333, 0.8333, 0.0724], ["C", 0.1667, 1.0, 0.0724], ["C", 0.3333, 0.3333, 0.0724], ["C", 0.5, 0.6667, 0.0724], ["C", 0.5, 0.1667, 0.0724], ["C", 0.6667, 0.5, 0.0724], ["C", 0.8333, 0.8333, 0.0724], ["C", 0.6667, 1.0, 0.0724], ["C", 0.8333, 0.3333, 0.0724], ["C", 0.0, 0.6667, 0.0724], ["C", 0.0, 0.1667, 0.0724], ["Si", 0.1667, 0.5, 0.1161], ["Si", 0.3333, 0.8333, 0.1161], ["Si", 0.1667, 1.0, 0.1161], ["Si", 0.3333, 0.3333, 0.1161], ["Si", 0.5, 0.6667, 0.1161], ["Si", 0.5, 0.1667, 0.1161], ["Si", 0.6667, 0.5, 0.1161], ["Si", 0.8333, 0.8333, 0.1161], ["Si", 0.6667, 1.0, 0.1161], ["Si", 0.8333, 0.3333, 0.1161], ["Si", 0.0, 0.6667, 0.1161], ["Si", 0.0, 0.1667, 0.1161], ["C", 0.1667, 0.6667, 0.1306], ["C", 0.3333, 0.0, 0.1306], ["C", 0.1667, 0.1667, 0.1306], ["C", 0.3333, 0.5, 0.1306], ["C", 0.5, 0.8333, 0.1306], ["C", 0.5, 0.3333, 0.1306], ["C", 0.6667, 0.6667, 0.1306], ["C", 0.8333, 0.0, 0.1306], ["C", 0.6667, 0.1667, 0.1306], ["C", 0.8333, 0.5, 0.1306], ["C", 0.0, 0.8333, 0.1306], ["C", 0.0, 0.3333, 0.1306], ["Si", 0.1667, 0.6667, 0.1741], ["Si", 0.3333, 0.0, 0.1741], ["Si", 0.1667, 0.1667, 0.1741], ["Si", 0.3333, 0.5, 0.1741], ["Si", 0.5, 0.8333, 0.1741], ["Si", 0.5, 0.3333, 0.1741], ["Si", 0.6667, 0.6667, 0.1741], ["Si", 0.8333, 0.0, 0.1741], ["Si", 0.6667, 0.1667, 0.1741], ["Si", 0.8333, 0.5, 0.1741], ["Si", 0.0, 0.8333, 0.1741], ["Si", 0.0, 0.3333, 0.1741], ["C", 1.0, 0.5, 0.1885], ["C", 0.1667, 0.8333, 0.1885], ["C", 0.0, 0.0, 0.1885], ["C", 0.1667, 0.3333, 0.1885], ["C", 0.3333, 0.6667, 0.1885], ["C", 0.3333, 0.1667, 0.1885], ["C", 0.5, 0.5, 0.1885], ["C", 0.6667, 0.8333, 0.1885], ["C", 0.5, 1.0, 0.1885], ["C", 0.6667, 0.3333, 0.1885], ["C", 0.8333, 0.6667, 0.1885], ["C", 0.8333, 0.1667, 0.1885], ["Si", 1.0, 0.5, 0.2321], ["Si", 0.1667, 0.8333, 0.2321], ["Si", 0.0, 0.0, 0.2321], ["Si", 0.1667, 0.3333, 0.2321], ["Si", 0.3333, 0.6667, 0.2321], ["Si", 0.3333, 0.1667, 0.2321], ["Si", 0.5, 0.5, 0.2321], ["Si", 0.6667, 0.8333, 0.2321], ["Si", 0.5, 1.0, 0.2321], ["Si", 0.6667, 0.3333, 0.2321], ["Si", 0.8333, 0.6667, 0.2321], ["Si", 0.8333, 0.1667, 0.2321], ["C", 0.1667, 0.6667, 0.2466], ["C", 0.3333, 0.0, 0.2466], ["C", 0.1667, 0.1667, 0.2466], ["C", 0.3333, 0.5, 0.2466], ["C", 0.5, 0.8333, 0.2466], ["C", 0.5, 0.3333, 0.2466], ["C", 0.6667, 0.6667, 0.2466], ["C", 0.8333, 0.0, 0.2466], ["C", 0.6667, 0.1667, 0.2466], ["C", 0.8333, 0.5, 0.2466], ["C", 0.0, 0.8333, 0.2466], ["C", 0.0, 0.3333, 0.2466], ["H", 0.1667, 0.6667, 0.2713], ["H", 0.3333, 0.0, 0.2713], ["H", 0.1667, 0.1667, 0.2713], ["H", 0.3333, 0.5, 0.2713], ["H", 0.5, 0.8333, 0.2713], ["H", 0.5, 0.3333, 0.2713], ["H", 0.6667, 0.6667, 0.2713], ["H", 0.8333, 0.0, 0.2713], ["H", 0.6667, 0.1667, 0.2713], ["H", 0.8333, 0.5, 0.2713], ["H", 0.0, 0.8333, 0.2713], ["H", 0.0, 0.3333, 0.2713], ["Hf", 0.4666, 0.8374, 0.707], ["Mg", 0.5457, 0.4377, 0.8135], ["Mg", 0.832, 0.848, 0.9384], ["O", 0.3912, 0.6962, 0.7897], ["Hf", 0.477, 0.8977, 0.8114], ["O", 0.1554, 0.4188, 0.7829], ["Mg", 0.8108, 0.1298, 0.7579], ["Hf", 0.7003, 0.2494, 0.814], ["Hf", 0.3558, 0.5439, 0.7554], ["O", 0.5644, 0.2248, 0.7257], ["O", 0.9857, 0.0146, 0.9626], ["O", 0.9455, 0.0128, 0.9063], ["O", 0.829, 0.1549, 0.6686], ["O", 0.6231, 0.8934, 0.8418], ["O", 0.6919, 0.3486, 0.854], ["O", 0.2573, 0.1215, 0.9036], ["Mg", 0.0237, 0.8549, 0.694], ["O", 0.1806, 0.4084, 0.7266], ["O", 0.028, 0.5428, 0.8461], ["O", 0.1667, 0.3373, 0.9087], ["O", 0.719, 0.6925, 0.9086], ["O", 0.0133, 0.0154, 0.6706], ["O", 0.3272, 0.1928, 0.6707], ["O", 0.8537, 0.8368, 0.722], ["Mg", 0.1869, 0.9496, 0.8139], ["O", 0.749, 0.52, 0.7957], ["Hf", 0.8433, 0.7126, 0.8165], ["O", 0.2083, 0.1105, 0.7833], ["Mg", 0.3284, 0.4296, 0.8775], ["O", 0.6733, 0.0494, 0.7927], ["O", 0.0684, 0.1118, 0.8395], ["O", 0.6756, 0.0085, 0.7215], ["O", 0.1549, 0.3216, 0.9634], ["Mg", 0.8499, 0.5073, 0.6942], ["Hf", 0.3816, 0.124, 0.7528], ["O", 0.1664, 0.8319, 0.9623], ["Hf", 0.4816, 0.7956, 0.929], ["O", 0.8139, 0.4925, 0.9088], ["Mg", 0.5041, 0.3355, 0.6955], ["O", 0.307, 0.7634, 0.8411], ["O", 0.5248, 0.083, 0.8392], ["Hf", 0.0616, 0.9747, 0.8748], ["O", 0.8427, 0.2338, 0.9059], ["Hf", 0.9895, 0.9704, 0.7611], ["O", 0.3481, 0.6957, 0.6702], ["O", 0.083, 0.569, 0.9029], ["O", 0.5394, 0.2463, 0.7856], ["Hf", 0.2057, 0.2773, 0.8084], ["O", 0.6519, 0.8253, 0.9613], ["O", 0.8551, 0.3364, 0.719], ["Hf", 0.19, 0.5726, 0.8172], ["Hf", 0.1619, 0.7423, 0.8742], ["Hf", 0.026, 0.4517, 0.7489], ["O", 0.4784, 0.381, 0.9011], ["Hf", 0.3005, 0.9872, 0.9306], ["O", 0.0874, 0.8364, 0.9065], ["Hf", 0.1785, 0.7933, 0.7521], ["O", 0.3453, 0.2719, 0.7283], ["O", 0.994, 0.4994, 0.6673], ["O", 0.8275, 0.1639, 0.9627], ["O", 0.2763, 0.6811, 0.7306], ["O", 0.4392, 0.6388, 0.8963], ["Hf", 0.8847, 0.4043, 0.8786], ["O", 0.3826, 0.9456, 0.7297], ["Hf", 0.9825, 0.1812, 0.9305], ["Hf", 0.1715, 0.2305, 0.7027], ["O", 0.5166, 0.0013, 0.6709], ["Mg", 0.1675, 0.5004, 0.9364], ["O", 0.0947, 0.6159, 0.7806], ["Mg", 0.8399, 0.9998, 0.6948], ["O", 0.6869, 0.5075, 0.7205], ["O", 0.5238, 0.51, 0.6707], ["O", 0.6607, 0.34, 0.9608], ["Mg", 0.6744, 0.1825, 0.9386], ["O", 0.3302, 0.6554, 0.9614], ["O", 0.9856, 0.1181, 0.7273], ["O", 0.0247, 0.7888, 0.8455], ["O", 0.6377, 0.6172, 0.839], ["O", 0.6713, 0.3341, 0.6689], ["O", 0.0117, 0.5032, 0.9623], ["O", 0.8485, 0.8743, 0.8539], ["O", 0.5228, 0.6854, 0.7266], ["Mg", 0.6981, 0.3993, 0.7566], ["O", 0.9693, 0.1326, 0.7864], ["Mg", 0.3147, 0.299, 0.9355], ["O", 0.0177, 0.6267, 0.7238], ["Hf", 0.8453, 0.0288, 0.8245], ["O", 0.1582, 0.8168, 0.6705], ["O", 0.3268, 0.9355, 0.7864], ["Hf", 0.6842, 0.1782, 0.6969], ["O", 0.832, 0.6679, 0.9608], ["O", 0.3286, 0.1514, 0.9624], ["O", 0.4885, 0.9884, 0.9597], ["O", 0.1636, 0.3393, 0.6676], ["O", 0.0261, 0.8186, 0.7834], ["Hf", 0.6492, 0.4987, 0.929], ["Hf", 0.638, 0.7479, 0.8724], ["O", 0.8464, 0.3276, 0.7764], ["Mg", 0.9943, 0.6493, 0.9363], ["O", 0.6713, 0.8307, 0.671], ["Hf", 0.4383, 0.192, 0.87], ["O", 0.5222, 0.1253, 0.905], ["O", 0.4015, 0.429, 0.784], ["O", 0.3767, 0.2989, 0.8398], ["O", 0.8146, 0.8603, 0.7925], ["O", 0.6474, 0.9187, 0.9023], ["O", 0.2277, 0.4342, 0.8401], ["O", 0.1468, 0.9572, 0.7322], ["O", 0.8282, 0.1995, 0.8437], ["Hf", 0.677, 0.6698, 0.7019], ["O", 0.3338, 0.8361, 0.9075], ["Mg", 0.6485, 0.0654, 0.8751], ["Mg", 0.159, 0.641, 0.6892], ["O", 0.4898, 0.4788, 0.9611], ["O", 0.2608, 0.9983, 0.8565], ["O", 0.8412, 0.675, 0.6703]]}, "definitions": "The barrier for holes is the channel's valence edge less the insulator's, and that for electrons is the insulator's conduction edge less the channel's. By our own rule, the glass's valence edge passes over one filled level for every 20 anions, which in oxides usually puts it 0.2 to 0.7 eV under the highest, and with nitrogen can put it further. Its conduction edge passes over up to as many empty levels that are spread over fewer than ten atoms.", "run_times": ["r²SCAN and HSE06 on the channel's crystal (8 atoms): 8 s on 16 vCPUs (Intel Xeon).", "melt, quench and vibrations of the glass with PET-MAD, 6 runs (104 atoms): 1,534 to 2,556 s each on 4 vCPUs (AMD EPYC).", "r²SCAN relaxation of the glass in the DFT code, 6 runs (104 atoms): 89 to 651 s each on 16 vCPUs (AMD EPYC, Intel Xeon).", "levels of the glass in the DFT code, once with HSE06 and twice with dielectric-dependent PBE0, 6 runs (104 atoms): 507 to 1,567 s each on 16 vCPUs (AMD EPYC, Intel Xeon).", "melt and quench of the insulator on the channel with PET-MAD, 10 runs (284 atoms): 724 to 2,176 s each on 16 vCPUs (AMD EPYC, Intel Xeon).", "r²SCAN relaxation of the stack in the DFT code, 10 runs (380 atoms): 258 to 568 s each on 16 vCPUs (AMD EPYC, Intel Xeon)."]}